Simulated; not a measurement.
{"formula": "Ag2HgSiTe4", "space_group": "I-42m", "property": "quasiparticle band gap", "method": {"name": "G₀W₀ from HSE06, without phonons or spin–orbit coupling, but for the values that name the coupling", "program": "dft", "known_error": "In our tests on six crystals whose gaps in r²SCAN are too narrow to start from, G₀W₀ from HSE06 without spin–orbit coupling was 0.1 to 0.5 eV wider than the measured gap."}, "notes": ["For the gap with spin–orbit coupling, each band edge is moved as the coupling moves it in r²SCAN.", "The DFT code gives the quasiparticle levels, and our own scripts extrapolate them in plane waves and k-points and interpolate them onto a denser mesh of k-points."], "caution": "Some of these results are doubtful; see the notes after them.", "structure": {"cell": {"a": 6.278, "c": 12.58}, "sites": [["Ag", "4d", 0, 0.5, 0.25], ["Hg", "2a", 0, 0, 0], ["Si", "2b", 0, 0, 0.5], ["Te", "8i", 0.2271, 0.2271, 0.378]], "relaxed_in": "r²SCAN+rVV10", "starting_structure": "a calculated one, made by putting other elements into a structure from the Materials Project or the Crystallography Open Database and relaxing it with the learned potential PET-OMat"}, "values": {"band_gap_eV": 0.88, "gap_type": "direct", "valence_top_at": "Γ", "conduction_bottom_at": "Γ", "least_direct_gap_eV": 0.88, "numerical_error_eV": 0.07, "quasiparticle_weight_at_valence_top": 0.76, "quasiparticle_weight_at_conduction_bottom": 0.78, "gap_between_the_same_states_in_HSE06_eV": 0.68, "gap_between_the_same_states_with_bare_exchange_eV": 5.4, "band_gap_with_spin_orbit_eV": 0.7, "least_direct_gap_with_spin_orbit_eV": 0.7}, "ground_state": {"method": "r²SCAN+rVV10", "program": "dft", "energy_above_hull_meV_per_atom": 15, "band_gap_eV": 0.23, "band_gap_with_spin_orbit_eV": 0.0, "magnetic_order": "none"}, "notes_on_the_results": {"notes": ["Those differ slightly, which adds to the error of any difference between the runs, and can by itself fail a check.", "On 64 k-points, with the screening and the empty bands cut off at 100 eV, G₀W₀'s gap is an unconverged 0.78 eV. Extrapolating the mesh, from 32 and 64 points, changes that by +0.05 eV. Extrapolating the basis, by runs with harder PAW files and cutoffs of up to 260 eV on a coarser mesh, and by a remainder that is fitted to higher cutoffs in small cells, changes it by +0.05 eV. The numerical error is about ±0.07 eV, mostly from the basis.", "With the coupling, r²SCAN's least direct gap is 0.07 eV. Its bands are taken not to be inverted, since the states on the gap's two sides don't exchange their weights on the elements."]}, "run_times": {"this_property": ["G₀W₀@HSE06 quasiparticle energies with their ground state, 2 runs (8 atoms, 626 bands, 100 eV screening cutoff): 47 s (32 k-points) and 81 s (4×4×4 k-mesh) on 16 vCPUs (AMD EPYC).", "G₀W₀@HSE06 quasiparticle energies with their ground state (8 atoms, 4 k-points, 626 bands, 100 eV screening cutoff): 31 s on 4 vCPUs (AMD EPYC).", "G₀W₀@HSE06 quasiparticle energies with their ground state, 3 runs (8 atoms, 4 k-points): from 3.3 min (669 bands, 105 eV screening cutoff) to 48 min (2,423 bands, 260 eV screening cutoff) on 16 vCPUs (AMD EPYC), summing to 59 min.", "r²SCAN+rVV10 single point with band energies, 2 runs (8 atoms, 5×5×5 k-mesh): 12 s (bands at 8 k-points) and 12 s (bands at 2 k-points) on 4 vCPUs (AMD EPYC).", "r²SCAN single point, 2 runs (8 atoms): 6 s (36 k-points) and 6 s (147 k-points) on 4 vCPUs (AMD EPYC 9R45).", "r²SCAN single point with band energies (8 atoms, 5×5×5 k-mesh, bands at 61 k-points): 7 s on 16 vCPUs (AMD EPYC).", "r²SCAN single point with band energies, 3 runs (8 atoms, 5×5×5 k-mesh): from 10 s (bands at 10 k-points) to 24 s (bands at 14 k-points) on 4 vCPUs, summing to 44 s.", "r²SCAN+SOC single point with band energies, 2 runs (8 atoms, 75 k-points): 13 s (bands at 8 k-points) and 17 s (with a search for the band edges over many further k-points) on 16 vCPUs (AMD EPYC).", "r²SCAN single point with band energies, 2 runs (8 atoms): 13 s (5×5×5 k-mesh, bands at 2 k-points) and 13 s (75 k-points, bands at 8 k-points) on 4 vCPUs (AMD EPYC).", "Together these used 17 vCPU-hours."]}}